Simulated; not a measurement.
{"defect": "a vacancy of O", "passivant": "F", "place": "1.0 Å into the amorphous HfO₂ from interface 1, amorphous In₂O₃ under amorphous HfO₂", "stack": "amorphous HfO₂ on amorphous In₂O₃", "series": ["the passivants of one O vacancy (at O68, a vacancy of O) in a stack of amorphous HfO₂ on amorphous In₂O₃, by the passivant", "F at the O vacancy of amorphous HfO₂ in a stack of amorphous HfO₂ on amorphous In₂O₃, by its depth at interface 1, amorphous In₂O₃ under amorphous HfO₂"], "model": "The clean cell has 250 atoms and is 11.0 × 11.0 Å in the plane. It repeats 14 Å of amorphous In₂O₃ and 12 Å of amorphous HfO₂, with no vacuum. The periodic stack has 14 Å of amorphous In₂O₃ and 12 Å of amorphous HfO₂, with two abrupt interfaces and no hydrogen. Both glasses were melted and quenched together, with walls to keep their cations from mixing, on the learned potential NEP89, and then annealed on the learned potential PET-MAD, while a restraint kept the layers from polarising along the normal. This one was chosen from 8 that r²SCAN relaxed, by their energies, gaps, built-in fields and odd coordinations. r²SCAN aged it by keeping whichever of 420 local disturbances lowered it without ordering the glass further, and relaxed its atoms and its period at a fixed area. It is one model of many possible local structures.", "method": "Plane-wave PAW DFT in our DFT code, with waves that fade out about a cutoff of 510 eV and end at 561, the one k-point (¼, ¼, ¼) and 0.01 eV of Gaussian smearing. The meta-GGA r²SCAN and the screened hybrid HSE06 each relaxed all the atoms, at a fixed lattice. The learned potential PET-MAD, which knows no charge, relaxed 40 starts of the bare defect and 44 with the passivant, and proposed their forms. Rough neutral single points, and then the relaxed states' orbitals, suggested which charges could be stable with the Fermi level between about -0.3 and 3.6 eV on HSE06's scale below. No charge past ±4 was tried, nor past ±2 in a cell that differs from the clean one only by an O atom or an added H. r²SCAN relaxed the likeliest forms, and any that were built by rule, with the charge +2 or 0 when bare and +1 or 0 with the passivant. In each charge that the bare defect or the passivated one held, it also relaxed any new form among the lowest two that another learned potential found from those forms and 32 or more distortions. For the bare and the passivated defect that search had two rounds, whose starts and forms are counted together, repeats included. The second had more and other distortions, and handed up to twice as many forms to r²SCAN. HSE06 relaxed the lowest of them, and further starts. Each charge's lowest state was then solved again with a free spin and a search for lower electronic states. A charge counts only if it stays at the defect, and its periodic images are removed by this study's own solution of Komsa and Pasquarello's model for layered dielectrics. The single points are only of the charges that HSE06 holds. So small a cell can't show a shallow level. A layer's band edges are calculated apart, in the same functional on a k-mesh, and lined up by the potential at its inner atoms. They are the bulk material's, and lack a thin layer's confinement, though a monolayer's are those of the lone sheet. A crystal's have r²SCAN's shift from spin–orbit coupling, which nothing else has, and a glass's lie in the tails of its bands. No energy has vibrations or temperature.", "known_errors": "Against 10 measured activation energies of H₂'s reaction with dangling bonds and of the H's loss, with zero-point terms, HSE06 was 0.35 eV off on average (16% of their size). That missed our marks, but beat predicting no change between like cases. The others' mean misses were: HISS 0.36 eV (17%), r²SCAN 0.39 eV (18%). At the Si and Ge of a channel, its barriers counted from H₂ in the gas were on average 0.33 eV too low (21%), and its energies to free an H atom 0.48 eV too high (18%). Some of the measured barriers count from H₂ dissolved in the oxide, which could move that first error by 0.1 eV (6%) either way. Those are all in Si, SiGe, SiC or SiO₂, and no other material's, passivant's or step's energy was checked. r²SCAN's anharmonic X–H stretches were on average 2.6% from 12 measured ones, some of them on free surfaces. That failed our check, as it did no better between like cases than predicting no change. Against 10 measured levels of dangling bonds at Si and SiC under SiO₂, HSE06 was 0.58 eV off on average (28% of the gap). That failed our check, as it did no better between like cases than predicting no change. On Si its +1/0 levels were on average 0.31 eV too low (28%), and its 0/−1 levels 0.13 eV too high (12%). On SiC those of a C adatom over a second-layer C, which may not be the measured centre, were 2.01 eV too high (62%). Against 46 measured levels of main-group defects in bulk crystals, placed in the middle of such stacks' channels, HSE06 gave a value for 43, and was 0.13 eV off on average (7% of the gap). That missed our marks, but beat predicting no change between like cases. Against 24 measured levels of transition metals placed likewise, HSE06 was 0.18 eV off on average (13% of the gap). That passed our check. Against 9 measured levels in insulators, which are less surely assigned, HSE06 gave a value for 7, and was 0.54 eV off on average (8% of the insulator's calculated gap), mostly too low. That missed our marks, but beat predicting no change between like cases. Against 36 measured valence offsets at insulators, HSE06 was 0.73 eV off on average (36% of their size), mostly too low. That missed our marks, but beat predicting no change between like cases. HSE06's isotropic hyperfine couplings were a median of 22% from 9 measured ones. That missed our marks, but beat predicting no change between like cases. A 4×4 k-mesh moved r²SCAN's formation energies of seven defects by up to 0.03 eV (about 1%) in a stack on Si that is 12 Å wide, and a Si vacancy's by 0.18 eV (about 5%) in one of 11 Å. The search for forms had one round unless the method says two, and it can miss a lower one, above all in a glass. After one round, a harder search put some charge over 0.1 eV lower in r²SCAN in 18 of 70 random defects, by 0.55 eV on average (19% of those formation energies) and up to 1.3. After two, a third round did so in 8 of 50 others, by 0.47 eV on average (23% of those formation energies) and up to 1.0. A state with fewer than two unpaired electrons had our DFT code's light search for lower electronic states, and its standard one lowered none of 180 such states. In 139 defects, VASP's r²SCAN levels on the same structures differed by 0.02 eV on average (0.8% of the first layer's HSE06 gap). In 73 cases drawn at random, a wider search from another seed found a passivated form over 0.1 eV lower in r²SCAN for 21, by up to 3.44 eV (74% of its binding energy). In 69 cases, VASP's r²SCAN binding energy on the same structures differed by 0.03 eV on average (0.5%).", "notes": ["The lone interstitial: In HSE06's charge −1 it brings the new bonds In13–O174, Hf133–F251, Hf136–F251 and Hf140–F251.", "Bare: No vacancy was annealed. An ionic glass can close up around an ionised one, so charge +2 may reach lower forms, which would raise its levels. In two bulk cells of amorphous IGZO, anneals gained 0.5 to 0.9 eV, though much of that may have been the glass's own ageing.", "Bare: The defect may have further levels in its own layer's wider gap, since a charge whose orbital lies in the bands of amorphous In₂O₃ can't be kept on it here.", "Bare: At a level outside the gap of amorphous In₂O₃, one of the two charges would in time give its carrier to those bands. It stays at the defect here, since this thin cell's gap is wider or its own atoms hold it.", "With the passivant: Other charges were tried only in r²SCAN, which gave none that HSE06 took up. This cell can't show a shallow level.", "With the passivant: The defect may have further levels in its own layer's wider gap, since a charge whose orbital lies in the bands of amorphous In₂O₃ can't be kept on it here.", "Bare: In a separate study of the same states, a cell of twice the area moved HSE06's level +2/+1 by -0.30 eV (15% of the gap). So the levels aren't converged to better than that."], "conventions": "Edges, levels and orbitals count from each functional's own valence edge of amorphous In₂O₃, where that layer comes nearest to the bare defect, though a lone interstitial inside that layer counts from the edge at its own place. A built-in field makes that edge vary with depth, which moves any energy that changes the charge. A binding energy is what it takes to remove the passivant, and a reaction energy is negative where passivation gives energy off. An energy at an edge or at mid-gap has the Fermi level there in amorphous In₂O₃, and each defect in its lowest held charge. Atoms keep their numbers in the clean stack, added ones follow those, and z runs across the layers. Each near atom is at its periodic image nearest the defect, so a bond may cross the cell's edge. An IAO charge is an atom's charge in our DFT code's intrinsic atomic orbitals.", "band_edges_eV": {"HSE06": {"amorphous In₂O₃": {"valence": 0.0, "conduction": 2.04}, "amorphous HfO₂": {"valence": -0.29, "conduction": 5.26}}, "HISS": {"amorphous In₂O₃": {"valence": 0.0, "conduction": 2.96}, "amorphous HfO₂": {"valence": -0.31, "conduction": 6.04}}, "TASK": {"amorphous In₂O₃": {"valence": 0.0, "conduction": 2.02}, "amorphous HfO₂": {"valence": -0.29, "conduction": 5.02}}, "r²SCAN": {"amorphous In₂O₃": {"valence": 0.0, "conduction": 1.12}, "amorphous HfO₂": {"valence": -0.29, "conduction": 4.16}}}, "binding_energy_eV": {"against a free F atom": {"with both in charge +1": {"HSE06": 6.12, "HISS": 6.35}, "at the valence edge": {"HSE06": 3.0, "HISS": 2.67, "r²SCAN": 4.11}, "at mid-gap": {"HSE06": 4.01, "HISS": 4.15, "r²SCAN": 4.67}, "at the conduction edge": {"HSE06": 5.03, "HISS": 5.63, "r²SCAN": 5.24}}, "against interstitial F, as found at one place 5.1 Å into the amorphous HfO₂": {"at the valence edge, where HSE06 gives that the charge −1": {"HSE06": 2.47, "r²SCAN": 2.51}, "at mid-gap, where HSE06 gives that the charge −1": {"HSE06": 2.47, "r²SCAN": 2.51}, "at the conduction edge, where HSE06 gives that the charge −1": {"HSE06": 2.47, "r²SCAN": 2.51}}}, "reaction_energy_at_mid-gap_eV": {"exchanging atoms with F₂ molecules": {"HSE06": -3.24, "HISS": -3.51, "r²SCAN": -3.82}, "from HF, giving off 1/2 H₂": {"HSE06": -0.33, "HISS": -0.47, "r²SCAN": -1.0}}, "effect on the gap of amorphous In₂O₃": {"bare, it has the charge +2 across the gap, as a fixed charge or an ionised donor; with the passivant, it has the charge +1 across the gap, as a fixed charge or an ionised donor": ["HSE06", "HISS", "r²SCAN"]}, "lowest_held_charges_as_the_Fermi_level_rises_through_that_gap": {"bare": {"HSE06": ["+2"], "HISS": ["+2"], "TASK": ["+2"], "r²SCAN": ["+2"]}, "passivated": {"HSE06": ["+1"], "HISS": ["+1"], "r²SCAN": ["+1"]}}, "charge_transition_levels_eV": {"bare": {"+2/0": {"HSE06": 3.0, "HISS": 3.6, "TASK": 2.44}, "+1/0, which are never the lowest together in HSE06": {"HSE06": 2.88, "HISS": 3.52, "TASK": 2.04}}, "passivated": "No deep level was found."}, "agreement_of_the_functionals": {"spread_of_the_binding_energy_at_mid-gap": "0.66 eV, or 16% of HSE06's binding energy", "all_give_the_reaction_with_the_elements_one_sign": true, "all_give_one_effect_on_the_gap": true}, "bare_at_mid-gap_in_HSE06": [{"charge": "+2", "net_spin_moment_mu_B": 0, "atoms": [{"atom": "Hf153", "bonds_angstrom": {"O177": 2.023, "O106": 2.063, "O116": 2.069, "O206": 2.083, "O60": 2.118, "O231": 2.132}, "iao_charge": 1.53, "iao_charge_in_the_clean_stack": 1.55}, {"atom": "Hf166", "bonds_angstrom": {"O129": 2.005, "O177": 2.013, "O183": 2.039, "O174": 2.072, "O204": 2.139, "O98": 2.271}, "iao_charge": 1.48, "iao_charge_in_the_clean_stack": 1.5}, {"atom": "In24", "bonds_angstrom": {"O107": 2.044, "O202": 2.088, "O84": 2.116, "O61": 2.206, "O174": 2.334}, "iao_charge": 1.19, "iao_charge_in_the_clean_stack": 1.22}, {"atom": "Hf145", "bonds_angstrom": {"O207": 1.896, "O191": 2.018, "O204": 2.064, "O224": 2.177, "O231": 2.183}, "iao_charge": 1.59, "iao_charge_in_the_clean_stack": 1.61}, {"atom": "In2", "bonds_angstrom": {"O54": 2.092, "O67": 2.128, "O223": 2.159, "O73": 2.229, "O216": 2.358, "O122": 2.362}, "iao_charge": 1.26, "iao_charge_in_the_clean_stack": 1.25}, {"atom": "O79", "bonds_angstrom": {"In8": 2.086, "In48": 2.121, "In4": 2.154}, "bond_angles_degrees": [98.6, 103.4, 129.7], "iao_charge": -0.81, "iao_charge_in_the_clean_stack": -0.79}, {"atom": "In8", "bonds_angstrom": {"O79": 2.086, "O57": 2.089, "O112": 2.151, "O64": 2.263, "O96": 2.292}, "iao_charge": 1.24, "iao_charge_in_the_clean_stack": 1.21}, {"atom": "O115", "bonds_angstrom": {"In18": 2.152, "In7": 2.197, "In1": 2.197}, "bond_angles_degrees": [99.4, 112.3, 134.3], "iao_charge": -0.81, "iao_charge_in_the_clean_stack": -0.81}], "distances_across_the_defect_angstrom": {"Hf153–Hf166": 3.49, "Hf166–In24": 3.76, "Hf153–Hf145": 3.81, "Hf166–Hf145": 3.98, "Hf153–In24": 4.46, "In24–Hf145": 4.49}, "new_bonds_angstrom": {"In2–O216": 2.36, "In8–O64": 2.26, "In13–O174": 2.41, "In17–O57": 2.35, "In38–O225": 2.28, "In48–O122": 2.35}, "broken_bonds_angstrom": {"In2–O79": 3.01, "In8–O115": 2.65, "In8–O239": 3.22, "In46–O225": 3.4, "O129–Hf147": 3.24, "Hf166–O197": 3.01}, "largest_move_of_a_host_atom_angstrom": {"within 5 Å": 0.63, "beyond": 0.81}, "included_correction_for_periodic_images_eV": 0.08}], "passivated_in_HSE06": [{"charge": "+1", "net_spin_moment_mu_B": 0, "atoms": [{"atom": "F251", "bonds_angstrom": {"Hf166": 2.303, "Hf153": 2.309, "Hf145": 2.386}, "bond_angles_degrees": [95.2, 101.4, 102.6], "iao_charge": -0.5}, {"atom": "In13", "bonds_angstrom": {"O60": 2.058, "O185": 2.068, "O84": 2.072, "O56": 2.107, "O174": 2.231}, "iao_charge": 1.19, "iao_charge_in_the_clean_stack": 1.19}, {"atom": "O90", "bonds_angstrom": {"In38": 2.104, "In1": 2.143, "Hf146": 2.211}, "bond_angles_degrees": [104.6, 105.6, 106.1], "iao_charge": -0.82, "iao_charge_in_the_clean_stack": -0.81}], "new_bonds_angstrom": {"In13–O174": 2.23, "Hf145–F251": 2.39, "Hf153–F251": 2.31, "Hf166–F251": 2.3}, "broken_bonds_angstrom": {"In13–O90": 2.83}, "largest_move_of_a_host_atom_angstrom": {"within 5 Å": 0.48, "beyond": 0.18}, "included_correction_for_periodic_images_eV": 0.05, "near_atoms_angstrom": {"F251": [0.0, 0.0, 0.0], "Hf166": [1.2, -1.38, 1.4], "Hf153": [1.14, 1.93, 0.57], "Hf145": [-2.05, 0.29, 1.18], "O204": [-0.61, -0.64, 2.31], "In24": [0.32, -1.29, -2.13], "O231": [-0.94, 2.19, 1.2], "O202": [-0.12, 0.7, -2.58], "O177": [2.23, 0.41, 1.47], "O174": [1.84, -1.94, -0.5], "O60": [2.39, 1.22, -1.05], "O197": [-0.65, -2.94, 0.65], "O116": [0.29, 3.03, -0.92], "O191": [-3.2, 0.62, -0.49], "O107": [-1.08, -2.78, -1.97], "O224": [-3.04, -1.59, 1.0], "In13": [3.33, -0.57, -1.42], "O84": [2.23, -1.12, -3.08], "In38": [-3.71, 1.75, -2.14], "O56": [4.63, 0.19, 0.06], "Hf146": [4.3, 2.3, -0.54], "O185": [4.31, -2.35, -1.77], "O90": [5.23, 1.34, -2.3], "In1": [4.53, 2.48, -3.97]}}], "charges_tried_and_not_held_with_the_passivant": {"r²SCAN": {"0": "an electron lay in the stack's own empty states, wholly or in part"}}, "run_times": ["r²SCAN relaxation in our DFT code, 24 runs (249 to 251 atoms): 114 to 1,240 s each on 16 vCPUs (AMD EPYC, Intel Xeon).", "search of the defect's forms with the learned potential PET-MAD, 6 runs (249 to 251 atoms): 145 to 449 s each on 16 vCPUs (AMD EPYC, Intel Xeon).", "r²SCAN single point with a search for lower states in our DFT code, 4 runs (249 to 251 atoms): 163 to 370 s each on 32 vCPUs (AMD EPYC, Intel Xeon).", "r²SCAN rough single points on the proposed forms in our DFT code, 11 runs (249 to 251 atoms): 67 to 318 s each on 16 vCPUs (AMD EPYC, Intel Xeon).", "relaxations with a learned potential, and not DFT, 6 runs (249 to 251 atoms): 7 to 12 s each on one shared H100.", "HSE06 relaxation in our DFT code, 6 runs (249 to 251 atoms): 19 to 53 s each on one H200.", "HSE06 single point with a search for lower states in our DFT code, 6 runs (249 to 251 atoms): 54 to 114 s each on one H200.", "HISS single point with a search for lower states in our DFT code, 5 runs (249 to 250 atoms): 72 to 132 s each on one H200.", "TASK single point with a search for lower states in our DFT code, 4 runs (249 to 250 atoms): 154 to 614 s each on 32 vCPUs (AMD EPYC, Intel Xeon)."]}